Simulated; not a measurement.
{"formula": "Mn3FeN", "space_group": "Cmmm", "property": "orbital make-up of the electronic states", "method": {"name": "r²SCAN, with Löwdin's projections of the states", "program": "our DFT code", "known_error": "In our tests on 61 crystals, our DFT code and VASP agreed within 0.05 eV on a centre and 1 point on a share nine times in ten, but another choice of orbitals often changes a share by 10 to 60% of itself, and typically moves a centre by 0.1 eV, or by 0.3 for an early metal's d and 0.7 for a metal's p."}, "notes": ["Our DFT code projects the states on free atoms' orbitals, made orthogonal by Löwdin's method, and our own script averages over energy, so counts and shares are approximate.", "A shell's centre is the mean energy of the middle 80% of its filled states, over all its element's atoms, and its marks are the means around their 10% and 90% points. Its count includes its share of the bonds, so a formally empty shell has one too.", "What a shell has below the lowest energy that is counted, as in the 2s bands of N, O and F, is left out, so its count can be short.", "Energies are from the Fermi level, and states are counted down to −12 eV. A shell may have gaps between its marks, so its centre is a mean and needn't be a level. Weight in a distant band can pull a mark far out, and the centre too.", "Densities of states are of both spins, and are converged to about 5%, except beside narrow peaks and in dips. Those at the Fermi level are averaged over about 0.1 eV, so beside a steep edge they take in its tail.", "The rest of the states lies in shells that aren't named, such as most elements' outer s, or in no orbital, as between the atoms. Most metals' empty p shells aren't projected on, so their neighbours' counts and shares take in part of that weight.", "The remaining notes are on the crystal's structure and ground state.", "A non-collinear magnetic order, of which none was calculated, may be lower.", "r²SCAN can give a metal moments that are too large, or that the real one lacks, and can choose the wrong order.", "r²SCAN's large moments on Mn made several metals' volumes over 5% too large in our tests.", "r²SCAN puts the magnetic metals Cr, Fe and Co too low in energy beside many of their compounds, so this crystal's energy above the hull may be too high."], "caution": "The crystal's structure or ground state is in some doubt; see the notes after the results.", "values": {"filled_shells": {"Mn 3d": {"electrons_per_atom": 5.6, "centre_eV": -2.76, "lower_mark_eV": -5.4, "upper_mark_eV": -0.9}, "Fe 3d": {"electrons_per_atom": 6.7, "centre_eV": -2.71, "lower_mark_eV": -4.2, "upper_mark_eV": -0.6}, "N 2p": {"electrons_per_atom": 4.4, "centre_eV": -6.07, "lower_mark_eV": -7.6, "upper_mark_eV": -2.4}}, "states_at_the_fermi_level_per_eV_per_atom": 0.5, "mean_states_per_eV_per_atom_in_ranges_from_the_fermi_level": {"−1.5 to 0 eV": 0.81, "−0.3 to 0 eV": 0.53, "0 to 0.3 eV": 0.36, "0 to 1.5 eV": 0.67}, "shares_at_the_fermi_level_percent": {"Mn 3d": 51, "Fe 3d": 27, "N 2p": 8, "the rest": 15}, "states_at_the_fermi_level_per_eV_per_atom_of_its_element": {"Mn 3d": 0.42, "Fe 3d": 0.67, "N 2p": 0.19}}, "structure": {"cell": {"a": 5.632, "b": 11.141, "c": 3.851}, "sites": [["Mn", "4e", 0.25, 0.25, 0], ["Mn", "4g", 0.2383, 0, 0], ["Mn", "4j", 0, 0.3684, 0.5], ["Fe", "4j", 0, 0.1181, 0.5], ["N", "4i", 0, 0.3711, 0]], "relaxed_in": "r²SCAN", "starting_structure": "a calculated one from the Alexandria database"}, "ground_state": {"method": "r²SCAN", "program": "our DFT code", "energy_above_hull_meV_per_atom": 83, "magnetic_order": "antiferromagnetic"}, "notes_on_the_results": {"notes": ["Within 1.5 eV of the Fermi level the density of states, per eV and atom and averaged over about 0.1 eV, is highest (1.07) at +1.35 eV. Within 1.5 eV of the Fermi level it is lowest (0.29) at +0.20 eV.", "The remaining notes are on the crystal's structure and ground state.", "In its magnetic order, a distortion shifts atoms by up to 0.06 Å, which is averaged out in the structure that is given."]}, "run_times": {"this_property": ["Our DFT code, r²SCAN single point with density of states (20 atoms, 245 k-points, 1,521-point k-mesh for the density of states, spin-polarised): 2.7 min on 16 vCPUs (AMD EPYC)."]}}